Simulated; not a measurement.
{"formula": "BN", "space_group": "P6_3mc", "property": "surface energy and band edges", "of": {"face": "(1 1 -2 0)", "termination": "BN, with BN at 1.27 Å beneath it as cut"}, "method": {"name": "r²SCAN on a slab, with HSE06 for the band edges that are marked so", "program": "dft", "known_error": "In our tests on ten faces, ionisation energies were on average 0.4 eV off in HSE06 and 0.8 in r²SCAN, and up to 1.1 and 1.7 too low (MgO), and seven faces' affinities 0.3 and 0.4 eV off on average, and up to 0.9 and 1.2; the surface energy is untested."}, "notes": ["The band edges are the crystal's own, and leave out the face's states in the gap.", "The cut breaks 21.6 B–N (1.56 Å) bonds per nm², for the two new faces together.", "The slab is bare and stoichiometric. A learned potential (PET-OMat) chose its cut and starting positions, from which r²SCAN relaxed it, with its middle held. A reconstruction may have been missed.", "The remaining notes are on the crystal's structure and ground state.", "The gap in r²SCAN is typically 20 to 30% too narrow, by our tests."], "structure": {"cell": {"a": 2.544, "c": 4.208}, "sites": [["B", "2b", "1/3", "2/3", 0], ["N", "2b", "1/3", "2/3", 0.3746]], "relaxed_in": "r²SCAN", "starting_structure": "a calculated one from the Materials Project", "slab": {"atoms": 48, "thickness_A": 15.3, "surface_cell": {"a": 4.21, "b": 4.41, "gamma": 90.0}}}, "values": {"surface_energy_J_per_m2": 2.39, "ionisation_energy_eV": 6.7, "electron_affinity_eV": 0.95, "ionisation_energy_hse06_eV": 7.28, "electron_affinity_hse06_eV": 0.75, "gap_at_face_eV": 4.36, "empty_surface_states_below_conduction_bottom_eV": 1.4, "tensile_surface_stress_averaged_over_directions_N_per_m": -1.4, "outer_atoms_move_out_from_slab_middle_A": {"B": -0.21, "N": -0.04}}, "measured": ["Measured on BN (cubic, F-43m): electron affinity -0.3 eV."], "ground_state": {"method": "r²SCAN", "program": "dft", "energy_above_hull_meV_per_atom": 78, "magnetic_order": "none"}, "notes_on_the_results": {"notes": ["The remaining notes are on the crystal's structure and ground state.", "The crystal lies 78 meV per atom above another structure of this formula, a measured one (COD 9008997) in space group P6_3/mmc, whose strongest bonds, judged by their lengths, form layers."]}, "run_times": {"this_property": ["The learned potential PET-OMat, first guess at the structure, which DFT may not use (4 atoms): 13 s on 4 vCPUs (AMD EPYC).", "The learned potential PET-OMat, screening and relaxations of candidate slabs, 3 runs (at most 128 atoms): from 44 s (1 face) to 3.8 min (12 faces) on 16 vCPUs (AMD EPYC), summing to 6.2 min.", "r²SCAN relaxation in a fixed cell, 6 runs (cell with vacuum): from 6 s (32 atoms, 16 k-points, 4 steps) to 26 s (80 atoms, 12 k-points, 3 steps) on 16 vCPUs, summing to 78 s.", "r²SCAN single point, 10 runs: from 4 s (4 atoms, 440 k-points) to 34 s (48 atoms, 25 k-points, cell with vacuum) on 4 vCPUs (Intel Xeon), summing to 2.8 min.", "r²SCAN single point, 2 runs (15 k-points, cell with vacuum): 6 s (52 atoms) and 13 s (80 atoms) on 16 vCPUs (AMD EPYC).", "r²SCAN single point with band energies, 3 runs (cell with vacuum): from 20 s (80 atoms, 15 k-points, bands at 26 k-points) to 47 s (48 atoms, 25 k-points, bands at 39 k-points) on 16 vCPUs, summing to 1.7 min.", "r²SCAN single point with band energies (4 atoms, 320 k-points, bands at 1 k-point): 3 s on 4 vCPUs (Intel Xeon).", "HSE06 single point with band energies, 2 runs (4 atoms, 320 k-points, bands at 1 k-point): 6 to 11 s each on 16 vCPUs (Intel Xeon).", "HSE06 single point, 3 runs (cell with vacuum): from 10 s (28 atoms, 15 k-points) to 19 s (32 atoms, 9 k-points) on 16 vCPUs, summing to 47 s.", "Together these used 3.0 vCPU-hours.", "These runs were for 3 cuts of its faces together."]}}